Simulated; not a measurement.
{"formula": "Ca5Al", "space_group": "C2/m", "property": "magnetic ground state among collinear orders", "method": {"name": "r²SCAN", "program": "dft", "known_error": "On metals with no moment on V to Ni or in an f shell in our tests, it told rightly whether a magnet has a net moment or is an antiferromagnet in 4 of 7, gave moments to 7 of 18 that have no magnetic order, and made weak magnets' moments several times too large. Its competing phases and elements may have used any of our builds. Put on one zero, their energies agreed within 0.13 meV per atom in nine of ten, but about one magnetic run in fifty ended in another state."}, "notes": ["The moments are spins alone, and a site's is that within a sphere whose radius is about 0.4 of its atom's shortest bond.", "A label such as Ca3 counts that element's sites, in the structure's order."], "caution": "Some of these results are doubtful; see the notes after them.", "structure": {"cell": {"a": 13.268, "b": 3.901, "c": 9.301, "beta": 112.54}, "sites": [["Ca", "2a", 0, 0, 0], ["Ca", "4i", 0.3342, 0, 0.2137], ["Ca", "4i", 0.3665, 0, 0.6336], ["Al", "2c", 0, 0, 0.5]], "relaxed_in": "r²SCAN", "starting_structure": "a calculated one from the Alexandria database"}, "values": {"magnetic_order": "antiferromagnetic", "kind_of_order_is_decided_in_this_method": true, "net_moment_μB_per_formula_unit": 0.0, "site_moments_μB": {"Ca3": [0.01, -0.01]}, "list_of_orders": [{"order": "the ground state's order (spins opposed in all of the Ca3–Ca3 pairs at 3.68 Å, all at 5.04 Å and all at 6.37 Å)", "energy_meV_per_magnetic_atom": -26}, {"order": "spins opposed in none of the Ca3–Ca3 pairs at 3.68 Å, all of the Ca2–Ca3 pairs at 3.70 Å, none at 3.73 Å, all of the Ca3–Ca3 pairs at 5.04 Å and all at 6.37 Å", "energy_meV_per_magnetic_atom": -18.2}, {"order": "spins opposed in none of the Ca3–Ca3 pairs at 3.68 Å, none at 5.04 Å and 1/3 at 6.37 Å", "energy_meV_per_magnetic_atom": -18.0}, {"order": "parallel spins", "energy_meV_per_magnetic_atom": 0}]}, "ground_state": {"method": "r²SCAN", "program": "dft", "energy_above_hull_meV_per_atom": null}, "notes_on_the_results": {"notes": ["By their coarse meshes of k-points, the list's energies can be several meV off.", "Another structure of this formula, one from OQMD in space group Pnma, lies 11 meV per atom below the crystal.", "Spins are opposed in all of the Ca3–Ca3 pairs at 3.69 Å and in none at 3.90 Å. Each spin is spread over several atoms or lies between them. The spin density's absolute value adds up to 2.03 μB per formula unit, and the moments within atomic spheres, without their signs, to 0.02. The state that counts as parallel spins has a net moment of 0.90 μB per formula unit, though part of that state's own spin density is opposed, so that its absolute value adds up to 1.55. DFT often gives a metal weak moments that the real one lacks, so this one's may not be real.", "This is the lowest state found from 15 collinear starts. The list's distances and energies, per magnetic atom, are from rougher runs with fewer k-points, on the structure relaxed from parallel spins. With the two compared states relaxed and with the full k-points, this state lies 28 meV per magnetic atom below parallel spins. Most of the moment lies outside the spheres of the atoms that count as magnetic, so these energies aren't couplings between those atoms' spins. The list leaves out the starts that lost their opposed spins, or that were compared only on other k-points, and some higher states. The atoms that count as magnetic here are 2/5 of the Ca."]}}